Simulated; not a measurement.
{"material": "amorphous SiO₂/largely crystalline HfO₂ with an oxide layer of 75% Dy and 25% Sn", "family": "dipole layers between amorphous silica and largely crystalline hafnia", "design": {"dopant": "Dy", "codopant": "Sn", "share": 25}, "added_cations_1e14_per_cm2": {"Dy": 5.44, "Sn": 1.81}, "method": "Learned potentials made this structure. NEP89 quenched the two films, and PET-MAD relaxed them, and then, with every mass set to 25 u, melted the middle of the stack at 5000 K, held it at 3200 K for 4.5 ps, cooled it to 1400 K in 9 ps and then to 100 K, and relaxed it. r²SCAN in our DFT code at 500 eV (PAW, Γ point, dipole correction) then relaxed it for up to 12 steps, towards 0.12 eV/Å. Atoms tagged 0 stayed where the potentials put them, and those tagged 2 moved as one body. The undoped stacks' and crystalline oxides' values were calculated beforehand in our DFT code, with the same PAW files. A threshold shift is the vacuum step of a blank, which is the same stack with a layer of HfO₂, less this stack's. The learned potential is poor for open 4f shells, so it melted Y in place of Dy, and only the DFT relaxation tells the two apart. There Dy is trivalent, with its 4f electrons held in the core, so their levels are left out of the gap.", "check_against_measurements": "This method missed its check: for six elements, differences between mean shifts were 0.32 V off, where 0.25 was allowed and predicting no change gives 0.44. That supports a large change's direction, and not its size. The other quantities are unchecked. Measured with Dy alone, in other stacks: about −0.25 V from a 1 nm cap, of which an unknown share reached the interface (Van Elshocht et al., Journal of Vacuum Science and Technology B 27, 209, 2009). No measured shift was compared for Sn.", "limits": "There is no silicon channel, gate metal or fixed charge, and the layer was put at the interface by hand. The potentials have no explicit long-range electrostatics. PET-MAD's energies favour large dipoles more than r²SCAN's do, so it probably exaggerates differences between layers. The slab's free faces can set its gap. The melt's height is fixed by an assumed volume for each oxide, which the added thickness mostly repeats.", "note": "This is one small glass. Its step scatters from glass to glass by 0.6 to 1.2 V, depending on the layer, so only the mean of many is a prediction. A state's shares are as our DFT code divides it among the atoms, and another division would give other shares.", "caution": "Some of these results are doubtful; see the notes after them.", "zero_of_the_shifts": "The blank only adds HfO₂ to HfO₂, which should shift nothing, yet its vacuum step lies 0.26 ± 0.05 V from that of the stack with no layer, for an unknown cause. So the zero of these shifts is unsure by about that much, and those from the blank were mostly more negative than the measured ones. This layer's mean shift is negative from the blank and positive from the stack with no layer, so the calculation doesn't show which way it moves a threshold.", "threshold_shift_of_all_cells_V": {"mean": -0.245, "standard_error": 0.073, "cells": 123, "mean_from_the_stack_with_no_layer": 0.01}, "r2SCAN": {"vacuum_step_hafnia_less_silica_eV": -0.571, "slab_gap_eV": 4.021, "highest_filled_state_shares": {"O": 0.95, "Si": 0.0, "Hf": 0.03, "Dy": 0.02, "Sn": 0.0}, "lowest_empty_state_shares": {"O": 0.4, "Si": 0.0, "Hf": 0.6, "Dy": 0.0, "Sn": 0.0}, "threshold_shift_V": -1.106, "largest_force_left_eV_per_angstrom": 0.082, "dopants": {"Dy": {"effective_coordination_number": 5.5, "oxygen_bond_angstrom": 2.277, "share_of_its_oxygens_on_Si": 0.3, "share_of_its_oxygens_on_Hf": 0.57}, "Sn": {"effective_coordination_number": 5.46, "oxygen_bond_angstrom": 2.061, "share_of_its_oxygens_on_Si": 0.09, "share_of_its_oxygens_on_Hf": 0.64}}, "Si_O_Si_bridges": 45, "oxygens_on_one_Si": 6, "O_O_bonds": 0}, "structure_from_the_learned_potentials": {"cell_angstrom": [10.5, 10.5, 29.0], "elements": "O O O O Si O O Si Si Si O O Si O O O O Si Si O O O O O Si Si O Si O O O O O Si Si Si O Si Si Si Si O O O O O O Si O O O O O O O O O O Si Si Si O O Si O O Si O O O Si O O O Hf O O Hf O O O Hf O O Hf O Hf Hf O O O O Hf Hf Hf O O O Hf Hf O O O O O O O Hf Hf Hf Hf O O Hf Hf O O O O Hf O O Hf Hf O Hf O Hf O O O Hf O O O O O O Hf O O O O O O O Dy Sn O O O O O Dy Dy Sn O O O Dy O O O Dy Dy", "tags": "010010111110011101101110100110101000000001110010011010100001000001101110212112121222212221121112211222222211111112221111121121121212121222221211111111111111111111111", "positions_angstrom": [[6.782, 2.084, 7.471], [9.477, 8.582, 10.633], [2.41, 1.189, 8.269], [6.141, 0.869, 5.232], [2.868, 5.608, 11.426], [6.708, 7.78, 6.5], [7.46, 6.266, 13.337], [10.341, 0.991, 11.462], [0.104, 5.136, 9.773], [6.986, 7.514, 12.312], [4.027, 2.848, 14.369], [4.824, 8.987, 5.353], [7.979, 6.825, 6.918], [5.047, 2.384, 11.943], [7.944, 4.045, 11.964], [3.086, 4.168, 12.197], [10.348, 5.186, 8.153], [2.38, 0.454, 9.715], [8.626, 7.402, 9.868], [9.706, 1.882, 7.874], [1.281, 1.043, 10.76], [10.488, 7.842, 13.212], [9.442, 6.104, 10.315], [5.014, 4.557, 7.669], [4.777, 2.029, 10.398], [10.426, 5.354, 6.538], [1.465, 5.712, 6.086], [9.535, 3.71, 11.99], [2.108, 9.392, 9.336], [2.702, 5.34, 8.364], [10.173, 3.731, 10.485], [10.083, 3.88, 5.982], [9.881, 2.165, 12.474], [9.359, 0.531, 8.708], [7.016, 2.098, 5.859], [4.957, 0.007, 5.96], [5.346, 5.989, 5.41], [6.513, 0.741, 8.328], [1.21, 9.049, 7.992], [5.143, 7.518, 6.02], [9.977, 2.309, 6.328], [7.23, 7.287, 10.705], [10.282, 10.213, 12.493], [10.238, 4.498, 13.2], [9.336, 6.486, 6.043], [7.905, 10.429, 8.347], [3.768, 0.757, 10.416], [2.366, 6.455, 7.237], [0.948, 1.643, 5.993], [5.544, 7.996, 12.627], [6.108, 1.34, 9.766], [7.331, 5.355, 7.107], [1.479, 5.555, 10.539], [8.602, 1.874, 5.519], [4.2, 3.347, 9.623], [1.222, 7.476, 7.782], [6.362, 3.542, 5.458], [3.753, 7.246, 6.883], [2.174, 0.802, 6.673], [7.13, 4.616, 13.274], [5.979, 4.816, 6.388], [10.334, 9.829, 8.267], [5.356, 10.391, 7.557], [4.13, 4.898, 8.985], [1.809, 9.721, 6.644], [4.138, 5.816, 10.345], [4.372, 3.478, 12.938], [3.577, 0.885, 5.852], [9.274, 0.869, 10.277], [1.326, 4.351, 15.618], [9.594, 8.731, 12.254], [8.545, 7.534, 8.238], [7.648, 5.6, 21.942], [3.29, 2.371, 17.253], [2.396, 6.719, 22.238], [2.528, 6.849, 20.197], [3.364, 4.203, 19.202], [9.398, 1.467, 22.24], [9.441, 1.754, 20.138], [7.646, 8.126, 21.75], [0.836, 2.451, 18.005], [4.146, 4.135, 23.338], [4.138, 2.878, 21.755], [5.896, 8.091, 23.701], [2.396, 1.47, 22.24], [8.82, 3.81, 16.862], [5.898, 6.717, 22.233], [4.145, 9.384, 23.336], [2.399, 5.285, 23.768], [4.18, 0.426, 18.686], [3.246, 5.931, 17.306], [0.643, 8.125, 21.752], [8.924, 10.427, 17.25], [4.384, 2.454, 19.276], [4.012, 6.097, 19.273], [5.899, 5.283, 23.762], [0.644, 2.876, 21.757], [9.692, 9.167, 15.791], [5.366, 9.648, 17.181], [5.897, 1.468, 22.238], [9.397, 2.84, 23.71], [2.394, 8.092, 23.708], [5.896, 0.032, 23.765], [2.397, 0.034, 23.766], [4.146, 0.353, 21.946], [7.646, 2.876, 21.754], [5.823, 6.623, 20.092], [9.418, 5.45, 17.7], [7.614, 2.624, 19.545], [0.247, 3.266, 19.733], [4.137, 9.34, 20.008], [8.853, 9.26, 19.099], [0.892, 7.663, 17.936], [0.646, 9.381, 23.337], [7.647, 9.38, 23.335], [9.397, 0.03, 23.767], [5.242, 0.822, 16.04], [2.143, 9.622, 19.752], [5.939, 1.64, 20.247], [1.984, 0.737, 18.324], [9.429, 6.999, 20.087], [7.647, 0.351, 21.948], [2.6, 7.893, 16.952], [7.557, 7.796, 19.485], [9.396, 8.089, 23.704], [0.273, 8.589, 19.528], [4.617, 8.323, 15.886], [7.648, 4.134, 23.335], [7.858, 6.773, 17.744], [9.395, 5.283, 23.764], [6.015, 3.356, 18.356], [0.647, 4.132, 23.341], [2.388, 1.824, 20.069], [5.895, 2.843, 23.706], [3.061, 10.257, 13.946], [0.647, 0.349, 21.947], [0.648, 5.598, 21.948], [2.395, 2.842, 23.712], [9.398, 6.717, 22.235], [4.138, 8.128, 21.752], [7.649, 1.292, 18.076], [4.146, 5.602, 21.947], [7.241, 9.278, 16.726], [9.76, 6.214, 15.818], [7.576, 3.774, 14.548], [1.986, 7.793, 15.076], [3.85, 8.272, 13.814], [2.195, 4.129, 17.365], [2.613, 10.029, 16.717], [0.734, 4.929, 18.544], [6.068, 9.248, 19.291], [5.515, 4.635, 13.099], [1.285, 1.432, 15.164], [6.971, 2.517, 16.312], [0.887, 6.058, 14.207], [3.336, 1.229, 15.336], [8.069, 8.654, 12.857], [8.79, 1.308, 15.746], [8.95, 4.201, 19.481], [8.234, 7.661, 15.498], [2.703, 6.675, 12.616], [0.249, 10.33, 18.176], [4.069, 8.118, 18.413], [0.896, 9.812, 14.632], [10.093, 2.958, 15.14]]}, "structure_after_r2SCAN": {"cell_angstrom": [10.5, 10.5, 29.0], "elements": "O O O O Si O O Si Si Si O O Si O O O O Si Si O O O O O Si Si O Si O O O O O Si Si Si O Si Si Si Si O O O O O O Si O O O O O O O O O O Si Si Si O O Si O O Si O O O Si O O O Hf O O Hf O O O Hf O O Hf O Hf Hf O O O O Hf Hf Hf O O O Hf Hf O O O O O O O Hf Hf Hf Hf O O Hf Hf O O O O Hf O O Hf Hf O Hf O Hf O O O Hf O O O O O O Hf O O O O O O O Dy Sn O O O O O Dy Dy Sn O O O Dy O O O Dy Dy", "tags": "010010111110011101101110100110101000000001110010011010100001000001101110212112121222212221121112211222222211111112221111121121121212121222221211111111111111111111111", "positions_angstrom": [[6.782, 2.084, 7.471], [9.497, 8.615, 10.591], [2.41, 1.189, 8.269], [6.141, 0.869, 5.232], [2.871, 5.809, 11.324], [6.708, 7.78, 6.5], [7.396, 6.613, 13.158], [10.334, 1.041, 11.429], [0.096, 5.198, 9.768], [6.848, 7.814, 12.12], [4.278, 3.283, 14.303], [4.824, 8.987, 5.353], [7.979, 6.825, 6.918], [5.012, 2.499, 11.91], [8.043, 4.212, 11.934], [3.111, 4.4, 12.136], [10.348, 5.186, 8.153], [2.378, 0.463, 9.712], [8.626, 7.445, 9.851], [9.706, 1.882, 7.874], [1.265, 1.083, 10.709], [9.98, 7.778, 13.218], [9.399, 6.126, 10.299], [5.014, 4.557, 7.669], [4.757, 2.049, 10.391], [10.426, 5.354, 6.538], [1.465, 5.712, 6.086], [9.609, 3.776, 12.006], [2.115, 9.397, 9.334], [2.702, 5.34, 8.364], [10.26, 3.791, 10.499], [10.083, 3.88, 5.982], [9.872, 2.209, 12.418], [9.359, 0.531, 8.708], [7.016, 2.098, 5.859], [4.957, 0.007, 5.96], [5.346, 5.989, 5.41], [6.513, 0.741, 8.328], [1.21, 9.049, 7.992], [5.143, 7.518, 6.02], [9.977, 2.309, 6.328], [7.178, 7.422, 10.567], [10.322, 10.235, 12.442], [10.311, 4.582, 13.19], [9.336, 6.486, 6.043], [7.905, 10.429, 8.347], [3.76, 0.765, 10.433], [2.366, 6.455, 7.237], [0.948, 1.643, 5.993], [5.367, 8.226, 12.303], [6.083, 1.353, 9.757], [7.331, 5.355, 7.107], [1.465, 5.714, 10.477], [8.602, 1.874, 5.519], [4.16, 3.357, 9.613], [1.222, 7.476, 7.782], [6.362, 3.542, 5.458], [3.753, 7.246, 6.883], [2.174, 0.802, 6.673], [7.193, 4.953, 13.123], [5.979, 4.816, 6.388], [10.334, 9.829, 8.267], [5.356, 10.391, 7.557], [4.13, 4.898, 8.985], [1.809, 9.721, 6.644], [4.166, 5.912, 10.263], [4.464, 3.76, 12.784], [3.577, 0.885, 5.852], [9.251, 0.882, 10.266], [1.573, 4.735, 15.294], [9.438, 8.859, 12.205], [8.545, 7.534, 8.238], [7.637, 6.011, 21.531], [3.306, 2.766, 16.96], [2.385, 7.13, 21.828], [2.518, 7.3, 19.787], [3.4, 4.64, 18.871], [9.387, 1.878, 21.829], [9.436, 2.128, 19.676], [7.635, 8.537, 21.339], [0.786, 2.894, 17.515], [4.135, 4.546, 22.928], [4.127, 3.29, 21.344], [5.886, 8.502, 23.29], [2.385, 1.881, 21.829], [8.57, 4.058, 17.129], [5.888, 7.128, 21.822], [4.135, 9.795, 22.926], [2.388, 5.696, 23.357], [4.14, 0.847, 18.347], [3.306, 6.359, 16.954], [0.632, 8.536, 21.341], [8.812, 10.768, 16.902], [4.399, 2.859, 18.924], [4.034, 6.536, 18.918], [5.889, 5.694, 23.351], [0.634, 3.287, 21.346], [9.611, 9.459, 15.493], [5.363, 9.999, 16.828], [5.887, 1.879, 21.827], [9.386, 3.251, 23.299], [2.383, 8.503, 23.297], [5.886, 0.443, 23.354], [2.387, 0.445, 23.355], [4.135, 0.764, 21.535], [7.635, 3.287, 21.343], [5.844, 7.041, 19.7], [9.349, 5.874, 17.758], [7.678, 3.098, 19.036], [0.303, 3.601, 19.366], [4.076, 9.773, 19.63], [8.865, 9.707, 18.79], [0.889, 8.067, 17.551], [0.636, 9.792, 22.926], [7.636, 9.791, 22.924], [9.387, 0.441, 23.356], [5.227, 1.152, 15.7], [2.096, 10.079, 19.358], [5.993, 2.118, 19.842], [1.939, 1.175, 17.894], [9.427, 7.36, 19.609], [7.637, 0.762, 21.537], [2.609, 8.271, 16.566], [7.516, 8.288, 19.126], [9.385, 8.5, 23.294], [0.29, 9.018, 19.119], [4.521, 8.733, 15.494], [7.638, 4.545, 22.924], [7.822, 7.18, 17.443], [9.385, 5.694, 23.353], [5.93, 3.766, 17.928], [0.637, 4.543, 22.93], [2.273, 2.287, 19.645], [5.885, 3.254, 23.295], [2.975, 10.766, 13.631], [0.637, 0.76, 21.536], [0.638, 6.009, 21.537], [2.385, 3.254, 23.301], [9.388, 7.128, 21.824], [4.127, 8.539, 21.341], [7.472, 1.574, 17.699], [4.135, 6.013, 21.536], [7.196, 9.536, 16.366], [9.778, 6.208, 15.743], [7.59, 4.308, 14.52], [1.874, 8.244, 14.72], [3.714, 8.754, 13.464], [2.282, 4.567, 17.074], [2.586, 10.407, 16.367], [0.776, 5.301, 18.239], [6.031, 9.686, 18.947], [5.617, 4.89, 12.75], [1.323, 1.923, 15.04], [6.818, 2.868, 16.002], [0.931, 6.32, 13.973], [3.351, 1.67, 15.044], [7.859, 9.042, 12.592], [8.832, 1.73, 15.491], [9.066, 4.661, 19.462], [8.347, 7.794, 15.231], [2.656, 6.948, 12.43], [0.224, 10.731, 17.688], [4.067, 8.547, 18.035], [0.85, 10.361, 14.61], [10.111, 3.492, 15.358]]}, "notes_on_the_results": {"known_limit": "Where our DFT code holds a lanthanide's 4f shell in the core, it uses pslibrary's PAW files with an added f projector. That projector was set by agreement with VASP, so a repeat in VASP isn't wholly independent. "}, "run_times": ["melt and quench of 2 cells with the learned potential PET-MAD, 64 runs (165 atoms): 2,145 to 5,283 s each on 4 vCPUs (AMD EPYC, Intel Xeon).", "r²SCAN relaxation in our DFT code, 126 runs (165 atoms): 118 to 1,327 s each on 16 vCPUs (AMD EPYC, Intel Xeon).", "HSE06 single point in our DFT code, 4 runs (165 atoms): 868 to 1,175 s each on 16 vCPUs (AMD EPYC, Intel Xeon)."]}